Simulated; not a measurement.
{"formula": "CaY4Al5", "space_group": "P4/mmm", "property": "relaxed structure and formation energy", "method": {"name": "r²SCAN", "program": "dft", "known_error": "On alloys and other crystals with few anions or none in our tests, it missed measured formation enthalpies by 0.05 eV per atom and volumes by 1.5% on average. Its competing phases and elements may have used any of our builds. Put on one zero, their energies agreed within 0.13 meV per atom in nine of ten, but about one magnetic run in fifty ended in another state."}, "notes": ["A learned potential took the relaxation's first steps, and DFT finished it. No distortion of lower symmetry was looked for, except any that an order of spins or orbitals brings, so the crystal may be unstable against one.", "The hull is built from a list of measured and predicted phases of these elements, in the same method. Most of those were relaxed by a learned potential and then loosely by DFT, which in a few left the potential's cell as it was.", "In our tests the cohesive energies of 22 transition metals missed by 0.4 eV per atom on average, and a compound carries its elements' errors in proportion.", "The states at the Fermi level are averaged over about 0.1 eV.", "A label such as Y1 counts that element's sites, in the structure's order.", "The formation energy is relative to fcc Ca, hcp Y (ferromagnetic in r²SCAN, unlike the real metal; the moments lower that metal by about 40 meV per Y atom) and fcc Al.", "Our list of phases has no other structure of this formula, so none was compared."], "values": {"formation_energy_eV_per_atom": -0.389, "energy_above_hull_meV_per_atom": 73, "cohesive_energy_eV_per_atom": 4.04, "band_gap_eV": 0.0, "states_at_fermi_level_per_eV_per_atom": 0.4, "unenhanced_sommerfeld_coefficient_mJ_per_K2_per_mol_of_atoms": 0.94, "density_g_per_cm3": 3.71, "volume_Å3_per_atom": 23.77, "magnetic_order": "none", "dimensions_of_bonding": 3, "is_polar": false, "nearest_neighbours_Å": {"Y–Al": 3.12, "Ca–Al": 3.19}, "neighbours": {"Ca": "8 Al at 3.19 Å, 4 Ca at 3.61 Å and 2 Y at 3.69 Å", "Y1": "8 Al (4 at 3.12 and 4 at 3.13 Å), 5 Y at 3.61 Å and 1 Ca at 3.69 Å", "Y2": "8 Al (4 at 3.12 and 4 at 3.13 Å) and 6 Y (1 at 3.59 and 5 at 3.61 Å)", "Al1": "8 Y at 3.12 Å [cube]", "Al2": "4 Y at 3.12 Å and 4 Ca at 3.19 Å", "Al3": "8 Y at 3.13 Å"}, "shortest_distances_of_other_pairs_Å": {"Al–Al": 3.59}, "lowest_mixture_of_other_formulas": [{"formula": "YAl", "space_group": "Pbcm", "share_of_atoms": 0.6, "formation_energy_eV_per_atom": -0.479, "structure_is_by_analogy": true}, {"formula": "YAl2", "space_group": "Fd-3m", "share_of_atoms": 0.3, "formation_energy_eV_per_atom": -0.581, "structure_is_from": "the Materials Project"}, {"formula": "Ca", "share_of_atoms": 0.1}], "energy_above_that_mixture_meV_per_atom": 73}, "structure": {"cell": {"a": 3.615, "c": 18.189}, "sites": [["Ca", "1a", 0, 0, 0], ["Y", "2g", 0, 0, 0.2031], ["Y", "2g", 0, 0, 0.4014], ["Al", "1d", 0.5, 0.5, 0.5], ["Al", "2h", 0.5, 0.5, 0.1049], ["Al", "2h", 0.5, 0.5, 0.3025]], "relaxed_in": "r²SCAN", "before_relaxation": {"source": "a calculated one from the Alexandria database", "space_group": "P4/mmm", "cell": {"a": 3.6, "c": 18.378}, "sites": [["Ca", "1a", 0, 0, 0], ["Y", "2g", 0, 0, 0.2033], ["Y", "2g", 0, 0, 0.4017], ["Al", "1d", 0.5, 0.5, 0.5], ["Al", "2h", 0.5, 0.5, 0.1047], ["Al", "2h", 0.5, 0.5, 0.3026]]}}, "notes_on_the_results": {"notes": ["No lower state came from starting with parallel or opposed spins."]}, "run_times": {"relaxation_and_ground_state": ["The learned potential PET-MAD, first guess at the structure, which DFT may not use (10 atoms): 13 s on 4 vCPUs (AMD EPYC).", "r²SCAN single point, 11 runs: from 7 s (10 atoms, 128 k-points, light settings) to 17 s (10 atoms, 128 k-points, spin-polarised, light settings) on 4 vCPUs (AMD EPYC), summing to 2.5 min.", "r²SCAN relaxation (10 atoms, 162 k-points, 4 steps): 10 s on 16 vCPUs (AMD EPYC).", "r²SCAN single point with band energies (10 atoms, 256 k-points, bands at 124 k-points): 8 s on 16 vCPUs (AMD EPYC).", "Together these used 16 vCPU-minutes."]}}